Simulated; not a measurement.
{"formula": "Zn2SnSe4", "space_group": "I-4", "property": "point defect", "of": {"defect": "Se on Zn's site", "site": ["Zn", "2c", 0, 0.5, 0.25]}, "method": {"name": "DD-RSH-CAM supercell at one k-point, with the atoms held where r²SCAN+rVV10 left them after a search in PBEsol, and corrected for its size", "program": "VASP 6.6.1, with our DFT code for the band gap and the permittivities, and pydefect 0.10.1 for the correction"}, "notes": ["Charges from +4 to −2 were calculated, in a supercell of 56 atoms whose images lie 11.2 Å apart. There, at one mean-value k-point, away from Γ, VASP relaxed 25 defect structures with PBEsol, and then, with r²SCAN+rVV10, the best at each charge that the defect held. A relaxation stops, often at its first step in the second functional, once it is predicted to gain under 4 meV more in the first or 8 meV in the second, and that gain is counted. One that runs out of steps may have up to 50 meV left. The size correction (after Kumagai and Oba) uses a static permittivity of 10.3 to 10.5 by axis. Of two sites it is on the one that is lowest at a charge of +4, by 0.10 eV in PBEsol. Its other charges were started only there, and on another site its levels may differ.", "Only the nearest neighbours are listed, so longer bonds may be left out.", "The remaining notes are on the crystal's structure and ground state.", "The gap in r²SCAN+rVV10 is typically 20 to 30% too narrow, by our tests.", "With spin–orbit coupling a gap in r²SCAN+rVV10 is usually too narrow, so it needn't be nearer the real one than the gap without."], "caution": "Some of these results are doubtful; see the notes after them.", "values": {"host_band_gap_eV": 2.14, "stable_charges": [2, 1, 0, -1, -2], "transition_levels": [{"charges": "+2/+1", "above_valence_band_eV": 0.37, "below_conduction_band_eV": 1.77}, {"charges": "+1/0", "above_valence_band_eV": 0.78, "below_conduction_band_eV": 1.36}, {"charges": "0/-1", "above_valence_band_eV": 1.76, "below_conduction_band_eV": 0.38}, {"charges": "-1/-2", "above_valence_band_eV": 1.84, "below_conduction_band_eV": 0.3}]}, "structure": {"cell": {"a": 5.586, "c": 11.244}, "sites": [["Zn", "2a", 0, 0, 0], ["Zn", "2c", 0, 0.5, 0.25], ["Sn", "2b", 0, 0, 0.5], ["Se", "8g", 0.2277, 0.2586, 0.8634]], "relaxed_in": "r²SCAN+rVV10", "starting_structure": "a calculated one from the Alexandria database"}, "ground_state": {"method": "r²SCAN+rVV10", "program": "our DFT code", "energy_above_hull_meV_per_atom": 27, "magnetic_order": "none"}, "notes_on_the_results": {"notes": ["VASP then ran DD-RSH-CAM on five of the defect's structures and on the perfect cell, with the atoms held. Those are the states that were stable in r²SCAN or might become so, and the hybrid hasn't tested any other charge. The valence-band top is the perfect cell's highest level, moved by r²SCAN's step from its k-point to the true top, and the gap of 2.1 eV is DD-RSH-CAM's by our DFT code. These values leave out spin–orbit coupling, which narrows the ground state's gap by 0.11 eV. DD-RSH-CAM's share of exact exchange falls from 100% at short range to 14% at long range, which is the inverse of the crystal's electronic permittivity, and is half way between at 0.4 Å.", "As the Fermi level rises through the gap, the defect's charge goes from +2 to +1, then 0, then −1, then −2. (+2/+1) lies 0.37 eV above the valence-band top and 1.77 eV below the conduction-band bottom. (+1/0) lies 0.78 eV above the valence-band top and 1.36 eV below the conduction-band bottom. (0/−1) lies 1.76 eV above the valence-band top and 0.38 eV below the conduction-band bottom. (−1/−2) lies 1.84 eV above the valence-band top and 0.30 eV below the conduction-band bottom.", "Counting from the valence-band top, the study from r²SCAN+rVV10's energies, in HSE06's gap of 1.8 eV, has (+2/+1) at 0.21 eV; (+1/0) at 0.63 eV; (0/−1) at 1.40 eV; (−1/−2) at 1.57 eV. That puts (+2/+1) 1.56 eV, (+1/0) 1.14 eV, (0/−1) 0.37 eV and (−1/−2) 0.20 eV below HSE06's conduction-band bottom.", "At a charge of +2, it has 4 Se at 2.52 to 2.71 Å, where Zn had 4 Se at 2.45 Å. At a charge of +1, with one unpaired electron and 84% of the atoms' spin on two Se, it has 3 Se at 2.52 to 2.66 Å, where Zn had 4 Se at 2.45 Å (of which 1 Se is now 3.10 Å away), and lies 0.6 Å off the site. At a charge of 0, it has 3 Se at 2.51 to 2.65 Å, where Zn had 4 Se at 2.45 Å (of which 1 Se is now 3.41 Å away), and lies 0.8 Å off the site. At a charge of −1, with one unpaired electron and 79% of the atoms' spin on two Se, it has 3 Se at 2.58 to 3.00 Å and 1 Sn at 2.87 Å, where Zn had 4 Se at 2.45 Å (of which 1 Se is now 3.35 Å away), and lies 1.1 Å off the site. At a charge of −2, it has 2 Se at 2.62 to 2.67 Å, 1 Sn at 2.66 Å and 1 Zn at 3.13 Å, where Zn had 4 Se at 2.45 Å (of which 2 Se are now 3.29 to 3.36 Å away), and lies 1.3 Å off the site, and one Se atom has moved 0.8 Å away from the defect's site.", "The charge −1 is stable by only 0.04 eV, which is within this method's error, so it may not be stable at all.", "Another form of this crystal is 2 meV per atom lower, so this one may be unstable to a distortion that this supercell can't hold."], "on_the_method": {"known_error": "This sort of defect wasn't checked systematically, but donors' levels deeper than 0.1 eV were 0.4 eV from measured ones on average, and anion vacancies' 0.2 eV."}}, "run_times": {"this_property": ["Our DFT code, r²SCAN DFPT permittivity and Born charges with their ground state (7 atoms, 128 k-points, further k-points of its own for the field's response): 29 s on 16 vCPUs (AMD EPYC).", "Our DFT code, RPA@r²SCAN dielectric matrix at one q-point with its ground state (7 atoms, 4 k-points, 732 empty bands, 150 eV screening cutoff): 14 s on 16 vCPUs (AMD EPYC).", "Our DFT code, DD-RSH-CAM single point (7 atoms, 5×5×5 k-mesh): 64 s on 16 vCPUs (AMD EPYC).", "Our DFT code, DD-RSH-CAM's screened stand-in single point with band energies (7 atoms, 5×5×5 k-mesh, bands at 2 k-points): 1.9 min on 16 vCPUs (AMD EPYC).", "Our DFT code, r²SCAN single point, 2 runs (7 atoms): 6 s (4×4×4 k-mesh) and 11 s (245 k-points) on 4 vCPUs (AMD EPYC).", "Our DFT code, r²SCAN single point with band energies, 3 runs (7 atoms): from 7 s (4×4×4 k-mesh, bands at 3 k-points) to 11 s (4×4×4 k-mesh, bands at 49 k-points) on 4 vCPUs (AMD EPYC), summing to 26 s.", "Our DFT code, HSE06 single point with band energies (7 atoms, 5×5×5 k-mesh, bands at 2 k-points): 86 s on 16 vCPUs (AMD EPYC).", "Our DFT code, r²SCAN DFPT Γ-point phonons, permittivity and Born charges with their ground state (7 atoms, 128 k-points, further k-points of its own for the field's response): 49 s on 16 vCPUs (AMD EPYC).", "pydefect, finite-size charge corrections, 28 runs: 2 to 3 s each on 4 vCPUs (AMD EPYC), summing to 61 s.", "Its runs, timed or not, include those on the perfect crystal, and the semilocal search for the defect's structures."]}}